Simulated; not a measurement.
{"formula": "BaMgTaN3", "space_group": "Cmcm", "property": "large polarons", "method": {"name": "r²SCAN, by Fröhlich's model and Feynman's solution of it, from the band masses, the Born charges and the vibrations at Γ", "program": "dft", "known_error": "In our tests on six simple semiconductors and halides, the electrons' coupling lay within 20% of the value that follows from measurements in five (listed by Devreese, arXiv:cond-mat/0004497) and was half of it in CuCl (whose measured phonon we took from memory), and holes, edges of d or f bands and compounds of Pb, Bi or Po weren't tested."}, "notes": ["Spin–orbit coupling is left out. Where an edge is made of the levels of Ta, other than s levels, it can change that carrier's mass severalfold, and the other values change with the mass.", "Masses are in electron masses, at the polar phonons' energy from each band edge, and α is the Fröhlich coupling. The model leaves out short-range forces, which can trap a carrier whatever its α.", "Here k is in the reciprocal vectors of the cell that is given.", "The remaining notes are on the crystal's structure and ground state.", "The gap in r²SCAN is typically 20 to 30% too narrow, by our tests."], "values": {"electron_frohlich_coupling": 1.32, "electron_polaron_binding_meV": 80, "electron_polaron_mass_m_e": 0.63, "hole_frohlich_coupling": null, "hole_polaron_binding_meV": null, "hole_polaron_mass_m_e": null, "mean_longitudinal_polar_phonon_meV": 61}, "structure": {"cell": {"a": 5.757, "b": 10.706, "c": 5.713}, "sites": [["Ba", "4c", 0, 0.24, 0.25], ["Mg", "4c", 0, 0.935, 0.25], ["Ta", "4c", 0, 0.5577, 0.25], ["N", "4c", 0, 0.7347, 0.25], ["N", "8e", 0.2613, 0, 0]], "relaxed_in": "r²SCAN", "starting_structure": "a calculated one from the Alexandria database"}, "ground_state": {"method": "r²SCAN", "program": "dft", "energy_above_hull_meV_per_atom": 1, "magnetic_order": "none"}, "notes_on_the_results": {"notes": ["ε∞ is 6.45 and ε₀ is 25.4, and 1/ε∞ − 1/ε₀, as a mean over directions, is 0.114. The longitudinal polar modes that screen most lie between 18 and 101 meV. One mean stands for them only roughly.", "Electrons, at Γ: the conductivity mass is 0.47, and α uses ⟨√m⟩² = 0.55. Summed over the polar modes, α is 1.32, and with a mean phonon of 59 meV the length √(ħ/2mω) is 10.8 Å. The polaron is bound by 79.7 meV, and its mass is 0.63. With the band's anisotropy, the coupling adds to the polaron's mass, to first order, as α = 1.59 would in a round band. By direction and band, the masses run from about 0.27 to 2.5 or more, so one mass stands for them only roughly.", "Holes, at a point near k = (0, 1, 0.4): the conductivity mass is 0.61, and α uses ⟨√m⟩² = 1.1. Summed over the polar modes, α is 1.81, and with a mean phonon of 60 meV the length √(ħ/2mω) is 7.7 Å. The polaron is bound by 112 meV, and its mass is 1.0. With the band's anisotropy, the coupling adds to the polaron's mass, to first order, as α = 2.76 would in a round band. By direction and band, the masses run from about 0.30 to 4.6 or more, so one mass stands for them only roughly. The band is no ellipsoid, and by a rough estimate its warping could change the polaron's mass by over a fifth. None of these numbers for the holes counts as a value, since in r²SCAN another valley at the zone-boundary point k = (0, 1, 0), or a flat stretch of the band, lies within 0.05 eV of their edge, and the model leaves that out.", "Each band within 0.12 eV of an edge is calculated out to 0.4 Å⁻¹ from it, and interpolated smoothly between the calculated directions. The conductivity mass is from the carriers' mean squared speed in those bands, by Boltzmann's weights. Their kT is set to two fifths of the phonons' energy, so that a parabolic band's current would be carried at that energy.", "For the coupling and the range of masses, a band is taken as a parabola in each direction, which understates α and the polaron's mass where it flattens further out. Where it doesn't reach the phonons' energy, the parabola is fitted where it comes nearest to that, and is rough. In the coupling, a split-off band counts by its Boltzmann factor at 300 K, or is left out if it's over 0.04 eV away and flat in some direction. A polaron's mass is the conductivity mass times the factor that Feynman's whole solution gives for the ellipsoid that best fits its band."]}, "run_times": {"this_property": ["r²SCAN DFPT Γ-point phonons, permittivity and Born charges with their ground state (12 atoms, 96 k-points, further k-points of its own for the field's response): 47 s on 16 vCPUs (AMD EPYC).", "r²SCAN single point with band energies, 3 runs (12 atoms, 72 k-points): from 9 s to 13 s (both of those: bands at 4 k-points) on 4 vCPUs, summing to 33 s.", "r²SCAN single point with band energies (12 atoms, 72 k-points, bands at 105 k-points): 8 s on 16 vCPUs (AMD EPYC).", "Together these used 17 vCPU-minutes."]}}